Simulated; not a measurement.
{"formula": "YbGe2VO7", "space_group": "P1", "property": "refractive index and optical absorption", "method": {"name": "r²SCAN+U by independent particles, moved to HSE06's gap, without excitons, local fields, phonons or spin–orbit coupling", "program": "dft"}, "notes": ["HSE06 can hold up moments and open a false gap in a compound that is really a metal, as many with one d electron or a mixed valence are.", "The remaining notes are on the crystal's structure and ground state.", "r²SCAN binds trivalent Yb too weakly, by about 0.6 eV for each Yb atom beyond its usual error, and divalent YbCl₂ by 0.4, in our tests against measurement. It also puts Yb's filled 4f levels too high, which narrows the gap of a compound of divalent Yb or closes it.", "Beside the open 4f shell of trivalent Ce, Eu or Yb, the gap in r²SCAN+U usually opens at the 4f levels, and was 4 to 8 times too narrow in our tests on five oxides.", "r²SCAN+U can choose the wrong magnetic order, or give one to a crystal that really has none.", "With a U, an order of the d orbitals can distort a crystal far more than it really does."], "caution": "Some of these results are doubtful; see the notes after them.", "values": {"refractive_index_at_589_nm": null, "onset_of_direct_absorption_at_1_per_μm_eV": null}, "structure": {"cell": {"a": 4.82, "b": 5.439, "c": 5.451, "alpha": 104.12, "beta": 98.05, "gamma": 95.02}, "sites": [["Yb", "1a", 0, 0, 0], ["Ge", "1a", 0.384, 0.9513, 0.525], ["Ge", "1a", 0.55, 0.5021, 0.067], ["V", "1a", 0.959, 0.3986, 0.6195], ["O", "1a", 0.1695, 0.1571, 0.4104], ["O", "1a", 0.1973, 0.7555, 0.671], ["O", "1a", 0.2366, 0.3159, 0.8995], ["O", "1a", 0.4353, 0.7957, 0.2096], ["O", "1a", 0.7114, 0.1012, 0.6972], ["O", "1a", 0.7395, 0.3565, 0.2734], ["O", "1a", 0.7723, 0.6075, 0.8728]], "relaxed_in": "r²SCAN+U (U = 1 eV on V)", "starting_structure": "a calculated one from the Alexandria database"}, "ground_state": {"method": "r²SCAN+U", "program": "dft", "energy_above_hull_meV_per_atom": 38, "magnetic_order": "antiferromagnetic"}, "notes_on_the_results": {"notes": ["The unshifted direct gap is under 0.15 eV. The dipoles grow as one over that gap, and a shift doesn't shrink them, so the absorption near the edge can be far too high. So none of the figures in these notes is given as a value.", "Optical spectrum by independent particles, in the DFT code with r²SCAN+U, without excitons, local fields, phonons or spin–orbit coupling. Every transition is moved up by 2.41 eV, which makes the least direct gap 2.52 eV, as in HSE06. That is also its band gap.", "The transition across r²SCAN+U's least direct gap is forbidden or nearly so: its Kane energy 2|p|²/m is under 0.01 eV. No transition at that point up to 3.0 eV higher has a mean Kane energy of 1 eV. But absorption is strong just above that gap, from transitions at other k-points, so this one doesn't describe the edge, which is given no Kane energy.", "Averaged over polarisations, absorption reaches 1 per μm (10⁴ cm⁻¹) at 2.52 eV, which is at the band gap of 2.52 eV, and 10 per μm at 2.52 eV. At 589 nm (2.10 eV) there is none.", "The polarisations' onsets lie close together: their spread, from where one reaches 1 per μm to where all do, is 0.01 eV.", "Up to 10 eV, the mean ε₂, smoothed by 0.1 eV, has peaks of 11 at 2.6 eV, 0.16 at 4.4 eV and 0.52 at 5.8 eV.", "With the ions held, the mean permittivity is 4.15 in the static limit, for a long-wave index of 2.04 and a birefringence of 0.389. At 589 nm the mean refractive index is 2.40 (1.98 at 45° from a, 2.17 at 39° from c and 2.94 at 25° from b), with a birefringence of 0.953. The mean index rises by 1.7706 from 656 to 486 nm, for an Abbe number of 0.8, which doesn't count, since the crystal absorbs at or near those wavelengths.", "Sunlight (AM1.5G) offers 5.9 mA/cm² above the band gap of 2.52 eV, of which a film 500 nm thick on a mirror, with no reflection at its front, absorbs 4.7. With only the radiative loss of a perfect absorber with that gap, the film's efficiency would be 9.5%.", "The shift exceeds the gap that it corrects, so the strength of the absorption near the edge is uncertain. In a magnet one shift for all transitions is crude, and those within an ion's own shell, which colour many such crystals, are missing. r²SCAN+U misplaces the f levels of Yb, so the transitions from or to them are unreliable.", "The remaining notes are on the crystal's structure and ground state.", "The crystal's relaxation began in space group C2 with 11 atoms in the primitive cell, and didn't keep that symmetry.", "Against the structure on which the magnetic orders were first compared, the lowest one's relaxation strains the crystal by up to 1.9% and shifts atoms by up to 0.17 Å."], "on_the_method": {"known_error": "Our tests don't cover a spectrum that fails its checks."}}, "run_times": {"this_property": ["HSE06 single point with band energies (22 atoms, 32 k-points, bands at 6 k-points, spin-polarised): 45 min on 16 vCPUs (Intel Xeon).", "r²SCAN+U single point with independent-particle optics, with its SCF unconverged (22 atoms, 320 k-points, 82 empty bands, spin-polarised): 6.9 min on 16 vCPUs (AMD EPYC).", "r²SCAN+U single point with independent-particle optics, 2 runs (22 atoms, 320 k-points, spin-polarised): 4.9 min (1 k-point for the optics, 46 empty bands) and 97 min (82 empty bands, k·p interpolation between the k-points) on 16 vCPUs.", "Together these used 41 vCPU-hours."]}}